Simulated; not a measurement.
{"formula": "IrGe13Si17P", "space_group": "Pm", "property": "electric field gradients and quadrupole couplings", "method": {"name": "r²SCAN", "program": "dft", "known_error": "These runs use's own PAW data, which differ from the ground state's."}, "notes": ["The gradients are for atoms at rest. Vzz is the tensor's principal value of largest size. A coupling is the size of eQVzz/h, for the isotope's tabulated quadrupole moment Q (Stone, IAEA, INDC(NDS)-0833, 2021). A site's number counts its element's sites in the structure's order.", "Spin–orbit coupling is left out, which can move the gradients at and beside Ir. In our tests it moved some heavy elements' by next to nothing, and Bi's in Bi₂Se₃ by over half."], "caution": "Some of these results are doubtful; see the notes after them.", "values": {"sites": {"Ir": {"Vzz_1e21_V_per_m2": -33.7, "asymmetry": 0.92, "Vzz_axis": "towards a neighbouring P", "isotope": "191Ir", "quadrupole_coupling_size_MHz": 665, "highest_NQR_line_MHz": 376}, "Ge1": {"Vzz_1e21_V_per_m2": 3.02, "asymmetry": 0.93, "isotope": "73Ge", "quadrupole_coupling_size_MHz": 14.3, "highest_NQR_line_MHz": 2.21}, "Ge2": {"Vzz_1e21_V_per_m2": -1.38, "asymmetry": 0.71, "isotope": "73Ge", "quadrupole_coupling_size_MHz": 6.53, "highest_NQR_line_MHz": 1.04}, "Ge3": {"Vzz_1e21_V_per_m2": 1.49, "asymmetry": 0.78, "isotope": "73Ge", "quadrupole_coupling_size_MHz": 7.08, "highest_NQR_line_MHz": 1.12}, "Ge4": {"Vzz_1e21_V_per_m2": 0.89, "asymmetry": 0.38, "isotope": "73Ge", "quadrupole_coupling_size_MHz": 4.2, "highest_NQR_line_MHz": 0.691}, "Ge5": {"Vzz_1e21_V_per_m2": 3.63, "asymmetry": 0.18, "isotope": "73Ge", "quadrupole_coupling_size_MHz": 17.2, "highest_NQR_line_MHz": 2.86}, "Ge6": {"Vzz_1e21_V_per_m2": 3.03, "asymmetry": 0.12, "isotope": "73Ge", "quadrupole_coupling_size_MHz": 14.3, "highest_NQR_line_MHz": 2.39}, "Ge7": {"Vzz_1e21_V_per_m2": 3.01, "asymmetry": 0.06, "isotope": "73Ge", "quadrupole_coupling_size_MHz": 14.3, "highest_NQR_line_MHz": 2.38}, "Ge8": {"Vzz_1e21_V_per_m2": -3.17, "asymmetry": 0.99, "isotope": "73Ge", "quadrupole_coupling_size_MHz": 15.0, "highest_NQR_line_MHz": 2.29}, "Ge9": {"Vzz_1e21_V_per_m2": 2.38, "asymmetry": 0.47, "isotope": "73Ge", "quadrupole_coupling_size_MHz": 11.3, "highest_NQR_line_MHz": 1.85}, "Ge10": {"Vzz_1e21_V_per_m2": -11.4, "asymmetry": 0.56, "isotope": "73Ge", "quadrupole_coupling_size_MHz": 54.3, "highest_NQR_line_MHz": 8.81}, "Ge11": {"Vzz_1e21_V_per_m2": -1.48, "asymmetry": 0.6, "isotope": "73Ge", "quadrupole_coupling_size_MHz": 7.02, "highest_NQR_line_MHz": 1.14}, "Ge12": {"Vzz_1e21_V_per_m2": -1.45, "asymmetry": 0.51, "isotope": "73Ge", "quadrupole_coupling_size_MHz": 6.88, "highest_NQR_line_MHz": 1.12}, "Ge13": {"Vzz_1e21_V_per_m2": -2.34, "asymmetry": 1.0, "isotope": "73Ge", "quadrupole_coupling_size_MHz": 11.1, "highest_NQR_line_MHz": 1.69}, "Si1": {"Vzz_1e21_V_per_m2": 1.28, "asymmetry": 0.22}, "Si2": {"Vzz_1e21_V_per_m2": 1.07, "asymmetry": 0.27}, "Si3": {"Vzz_1e21_V_per_m2": 0.97, "asymmetry": 0.46}, "Si4": {"Vzz_1e21_V_per_m2": 1.72, "asymmetry": 0.84}, "Si5": {"Vzz_1e21_V_per_m2": -0.92, "asymmetry": 0.34}, "Si6": {"Vzz_1e21_V_per_m2": -0.57, "asymmetry": 0.06}, "Si7": {"Vzz_1e21_V_per_m2": 0.62, "asymmetry": 0.07}, "Si8": {"Vzz_1e21_V_per_m2": 0.7, "asymmetry": 0.16}, "Si9": {"Vzz_1e21_V_per_m2": -0.9, "asymmetry": 0.44}, "Si10": {"Vzz_1e21_V_per_m2": -0.78, "asymmetry": 0.47}, "Si11": {"Vzz_1e21_V_per_m2": -0.72, "asymmetry": 0.86}, "Si12": {"Vzz_1e21_V_per_m2": -0.91, "asymmetry": 0.61}, "Si13": {"Vzz_1e21_V_per_m2": 0.79, "asymmetry": 0.01}, "Si14": {"Vzz_1e21_V_per_m2": -0.15, "asymmetry": 0.21}, "Si15": {"Vzz_1e21_V_per_m2": 0.79, "asymmetry": 0.09}, "Si16": {"Vzz_1e21_V_per_m2": -0.66, "asymmetry": 0.64}, "Si17": {"Vzz_1e21_V_per_m2": 4.29, "asymmetry": 0.62}, "P": {"Vzz_1e21_V_per_m2": -4.65, "asymmetry": 0.25}}}, "structure": {"cell": {"a": 5.525, "b": 3.888, "c": 31.156, "beta": 90.78}, "sites": [["Ir", "1a", -0.0078, 0, -0.0018], ["Ge", "1a", 0.0323, 0, 0.7548], ["Ge", "1a", 0.0241, 0, 0.505], ["Ge", "1a", 0.003, 0, 0.2523], ["Ge", "1a", 0.2869, 0, 0.8197], ["Ge", "1a", 0.2458, 0, 0.1868], ["Ge", "1a", 0.2669, 0, 0.4398], ["Ge", "1a", 0.2862, 0, 0.6909], ["Ge", "1b", 0.4718, 0.5, 0.0654], ["Ge", "1b", 0.498, 0.5, 0.317], ["Ge", "1b", 0.5372, 0.5, 0.9432], ["Ge", "1b", 0.5495, 0.5, 0.8181], ["Ge", "1b", 0.7611, 0.5, 0.5049], ["Ge", "1b", 0.7412, 0.5, 0.2519], ["Si", "1a", -0.0175, 0, 0.1245], ["Si", "1a", 0.0036, 0, 0.3778], ["Si", "1a", 0.0245, 0, 0.6287], ["Si", "1a", 0.0419, 0, 0.8831], ["Si", "1a", 0.2154, 0, 0.0606], ["Si", "1a", 0.2468, 0, 0.3164], ["Si", "1a", 0.2759, 0, 0.5682], ["Si", "1b", 0.5196, 0.5, 0.5685], ["Si", "1b", 0.5185, 0.5, 0.4405], ["Si", "1b", 0.497, 0.5, 0.1881], ["Si", "1b", 0.5387, 0.5, 0.6913], ["Si", "1b", 0.7816, 0.5, 0.7538], ["Si", "1b", 0.7397, 0.5, 0.1269], ["Si", "1b", 0.7801, 0.5, 0.6293], ["Si", "1b", 0.7614, 0.5, 0.3791], ["Si", "1b", 0.7988, 0.5, 0.8816], ["Si", "1b", 0.7756, 0.5, 0.01], ["P", "1a", 0.2736, 0, 0.9442]], "relaxed_in": "r²SCAN", "starting_structure": "a calculated one from the Open Quantum Materials Database"}, "ground_state": {"method": "r²SCAN", "program": "dft", "energy_above_hull_meV_per_atom": 78, "magnetic_order": "none"}, "notes_on_the_results": {"notes": ["By Löwdin's projections in the DFT code, Ir's d orbitals hold 8.16 electrons, and dxy + dx²−y² − (dxz + dyz)/2 − dz² is +0.10, with z along the axis of Vzz. These counts move charge from anions to cations, so they compare only between sites with like neighbours, and to about 0.03 electron. A positive imbalance makes Vzz more positive, but uneven p orbitals, which aren't counted, often outweigh it.", "The gradient at Ir is less sure than the known error says.", "At Ge1, Ge2, Ge3, Ge4, Ge5, Ge6, Ge7, Ge8, Ge9, Ge10, Ge11, Ge12, Ge13, Si1, Si2, Si3, Si4, Si5, Si6, Si7, Si8, Si9, Si10, Si11, Si12, Si13, Si14, Si15, Si16, Si17 and P, a coarser mesh of k-points may change the gradient by up to a quarter, or by 0.04 × 10²¹ V/m² where it is small.", "Where the asymmetry is near 1, Vzz's sign and axis say little."]}, "run_times": {"this_property": ["r²SCAN single point with electric field gradients (32 atoms, 160 k-points): 2.9 min on 16 vCPUs (Intel Xeon).", "r²SCAN single point with electric field gradients on a coarser k-mesh as a check (32 atoms, 80 k-points): 81 s on 4 vCPUs (Intel Xeon).", "r²SCAN single point (32 atoms, 140 k-points): 83 s on 16 vCPUs (Intel Xeon).", "Together these used 74 vCPU-minutes."]}}